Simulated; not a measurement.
{"film": "amorphous InGaZnO₄", "defect": "an oxygen vacancy", "method": "Plane-wave PAW DFT in VASP 6.6.1, with the potentials In_d, Ga_d_GW, Zn, O and H, at 450 eV, in a periodic amorphous cell of about 72 metal atoms, made self-consistent at the one k-point (¼, ¼, ¼). Each run begins with a rough one in PBEsol, which in a charged cell gives a BRMIX warning, as it starts from neutral atoms. Every run is a single point at a structure that r²SCAN relaxed in our DFT code, in a cell that a learned potential had quenched. A defect's structure is a minimum from a search about one site. It needn't be the lowest there, nor its charge the stable one. The cell has one defect for about 100 O, and a uniform background cancels any charge. Its O are matched to the perfect film's by the least movement, which also names any vacant site, and a distance from the defect is from the nearest of that site and its H. The O K edge is the absorption of X-rays by one O's 1s electron, in the dipole approximation, as the mean of three polarisations. The cell is made self-consistent, without spin, with a whole 1s electron or half of one taken from that O and from the cell, in the meta-GGA r²SCAN or LAK. With that density held, the empty levels are found at four special k-points. A line's energy is its level, plus the cost in total energy of the whole hole in the same functional, plus one constant for each method, which puts crystalline ZnO's highest peak at 537.6 eV, the median of seven published spectra, which span 1.1 eV. Lines are Gaussians, 1 eV wide at half height, and there are no vibrations or excitations of a second electron. Everything is for 528 to 548 eV. The edge is where the cross-section first reaches 0.25 Mb, the mean energy is weighted by it, and a peak is a maximum that stands out by 3% of the highest. An initial-state shift is the depth of r²SCAN's 1s level with no hole, less the mean in the perfect cell. For that, the levels of the half of the atoms that lie furthest from the defect are aligned with the perfect cell's. The O is the hydroxyl's, or at a vacancy the one within 4 Å whose level the vacancy changes most, up or down. It's compared with the O at the same site of the perfect film. A film's spectrum would be the mean over all its O. The initial-state shifts aren't corrected for the charged defect's periodic images or background. In, Ga and Zn count as bonded to O within 2.65, 2.35 and 2.5 Å, and to H within 2.45, 2.2 and 2.25, and H to O within 1.3.", "film's_making": "The film is modelled by 8 cubic, periodic and stoichiometric cells of 168 atoms, with no surface and no hydrogen of their own. A learned potential cooled each from a melt, at 10 K/ps from 1,900 to 700 K, at no pressure. r²SCAN relaxed the cells to zero pressure, though a cube keeps a shear stress of about 1 GPa, and aged them: it put a vacancy (neutral, and +2) or a proton at each O, or a hydride beside each metal atom, relaxed, undid that and relaxed again, and kept any form that was over 0.04 eV lower with no O–O or metal–metal bond. A wider search can still find lower ones. A sputtered or ALD film isn't made so, and its structure may differ.", "known_errors": "At three sites in r²SCAN with a whole hole, a 3×3×3 mesh in place of the four k-points changed the cross-section by 1% on average, and moved the edge and peaks by at most 0.1 eV, though a faint peak can come or go. No larger cell was tried, and no second code has repeated a spectrum.", "lab_check": "Six measured peaks of crystalline β-Ga₂O₃, In₂O₃ and Mg(OH)₂ were compared with our nearest ones. On the scale that we had fixed beforehand, from the highest peaks of ZnO and MgO, r²SCAN's with a whole hole were 1.0 eV off on average, or 30% of the peaks' spacing, which misses our bar of 15%. That matched different peaks of MgO, so after seeing the spectra we set the scale here on ZnO alone. On it the miss is 0.5 eV (15%) with a whole hole in either functional, which is no fresh test. Half a hole does as well on the oxides, but gives no separate first peak in the hydroxide. The heights weren't checked, and we found no measured spectrum of a film like these or of a defect.", "series": "O K edges: oxygen vacancies in amorphous InGaZnO₄", "cell": {"name": "cell 7, site 124", "atoms_with_no_defect": "In24 Ga24 Zn24 O96", "side_Å": 12.85, "film's_density_g/cm³": 5.84}, "charge": "+2", "metals_about_the_vacant_site_in_the_perfect_film": "InGaZn", "atoms_within_4_Å_of_the_defect_or_described_below,_by_their_numbers_in_this_cell,_xyz_in_Å": "the vacant site: 0.00 0.00 0.00; O 84: 1.27 -1.36 -0.61; Zn 48: 0.43 -0.95 1.75; O 124: -1.11 0.17 1.87; Ga 24: 0.13 -0.95 -2.08; O 150: -0.35 0.80 -2.14; In 19: 0.41 2.29 -0.88; O 138: 0.67 2.54 1.13; O 143: 2.54 1.30 -0.51; Ga 29: 2.95 -0.47 -0.84; O 111: -3.09 -0.26 -0.21; O 90: -1.34 -2.06 -1.96; O 149: -0.07 -2.92 1.37; O 165: -1.76 2.76 -0.50; Zn 57: 2.30 1.65 1.72; Ga 36: -2.89 -0.13 1.61; O 121: 1.34 0.30 3.04; In 23: -1.33 2.56 1.72; Ga 28: 1.15 -3.21 -0.05; Ga 43: -3.00 -1.79 -1.20; Zn 54: -3.37 1.58 -0.88; O 105: 2.35 -2.19 2.29", "O": "atom 149", "is": "the most changed O within 4 Å", "neighbours_(and_how_many_O_each_metal_has)": "Ga at 1.89 Å (4 O), Zn at 1.98 Å (4 O), Zn at 2.07 Å (4 O), In at 2.24 Å (5 O)", "from_the_defect_Å": 3.23, "in_the_perfect_film": "Ga at 1.86 Å (4 O), Zn at 1.92 Å (4 O), In at 2.15 Å (5 O), Zn at 2.38 Å (5 O)", "moved_from_there_Å": 0.25, "initial-state_shift_in_r²SCAN_eV": 0.94, "of_which_the_change_from_the_perfect_film_eV": 0.93, "absorption_in_the_perfect_film": {"cross-section_in_Mb_at_every_0.5_eV_from_528_eV": {"r²SCAN, whole hole": "0.00 0.00 0.00 0.00 0.00 0.00 0.02 0.06 0.14 0.31 0.53 0.76 0.98 1.06 1.08 1.00 0.87 0.89 1.00 1.03 0.88 0.71 0.58 0.47 0.41 0.43 0.45 0.43 0.42 0.43 0.38 0.34 0.30 0.30 0.30 0.28 0.28 0.29 0.29 0.29 0.30", "r²SCAN, half a hole": "0.00 0.00 0.00 0.00 0.00 0.02 0.04 0.09 0.19 0.33 0.45 0.62 0.80 0.96 1.06 1.01 1.00 1.05 1.21 1.29 1.19 1.01 0.80 0.62 0.59 0.62 0.59 0.57 0.57 0.53 0.47 0.41 0.40 0.38 0.35 0.34 0.33 0.33 0.32 0.32 0.35", "LAK, whole hole": "0.00 0.00 0.00 0.00 0.00 0.01 0.02 0.06 0.14 0.32 0.55 0.78 0.97 1.03 1.06 0.97 0.84 0.87 0.98 0.99 0.84 0.67 0.55 0.45 0.39 0.41 0.43 0.41 0.41 0.41 0.38 0.33 0.30 0.30 0.30 0.28 0.27 0.28 0.28 0.29 0.29"}, "peaks_in_eV_(and_Mb)": {"r²SCAN, whole hole": "535.0 (1.08), 537.3 (1.04), 540.9 (0.46)", "r²SCAN, half a hole": "535.0 (1.06), 537.4 (1.29)", "LAK, whole hole": "535.0 (1.06), 537.3 (1.01), 540.9 (0.43)"}, "edge_eV": {"r²SCAN, whole hole": 532.35, "r²SCAN, half a hole": 532.21, "LAK, whole hole": 532.32}, "mean_energy_eV": {"r²SCAN, whole hole": 538.35, "r²SCAN, half a hole": 538.69, "LAK, whole hole": 538.31}}, "absorption_with_the_defect": {"cross-section_in_Mb_at_every_0.5_eV_from_528_eV": {"r²SCAN, whole hole": "0.00 0.00 0.00 0.00 0.00 0.00 0.00 0.02 0.06 0.18 0.51 0.98 1.23 1.27 1.23 1.09 0.91 0.84 0.89 0.90 0.78 0.61 0.50 0.43 0.38 0.37 0.41 0.42 0.44 0.45 0.43 0.40 0.36 0.32 0.32 0.32 0.32 0.31 0.30 0.30 0.31", "r²SCAN, half a hole": "0.00 0.00 0.00 0.00 0.00 0.00 0.01 0.04 0.11 0.27 0.52 0.78 0.97 1.11 1.23 1.20 1.08 1.12 1.20 1.21 1.07 0.84 0.67 0.55 0.50 0.52 0.53 0.55 0.58 0.58 0.54 0.48 0.41 0.38 0.38 0.38 0.37 0.35 0.34 0.33 0.36", "LAK, whole hole": "0.00 0.00 0.00 0.00 0.00 0.00 0.00 0.02 0.06 0.20 0.58 1.04 1.22 1.21 1.17 1.06 0.90 0.83 0.86 0.83 0.73 0.58 0.47 0.41 0.36 0.36 0.40 0.41 0.41 0.42 0.42 0.39 0.36 0.32 0.31 0.32 0.31 0.30 0.30 0.30 0.31"}, "peaks_in_eV_(and_Mb)": {"r²SCAN, whole hole": "534.4 (1.27), 537.3 (0.91), 542.5 (0.45)", "r²SCAN, half a hole": "535.2 (1.24), 537.2 (1.22), 542.2 (0.59)", "LAK, whole hole": "534.1 (1.23), 542.7 (0.43)"}, "edge_eV": {"r²SCAN, whole hole": 532.65, "r²SCAN, half a hole": 532.46, "LAK, whole hole": 532.59}, "mean_energy_eV": {"r²SCAN, whole hole": 538.37, "r²SCAN, half a hole": 538.65, "LAK, whole hole": 538.31}}, "change_from_the_perfect_film_eV": {"edge": {"r²SCAN, whole hole": 0.3, "r²SCAN, half a hole": 0.25, "LAK, whole hole": 0.26}, "mean energy": {"r²SCAN, whole hole": 0.02, "r²SCAN, half a hole": -0.04, "LAK, whole hole": 0.0}}, "run_times": ["r²SCAN ground state, with core levels and field gradients, in VASP, 2 runs (167 to 168 atoms): 524 to 541 s each on 16 vCPUs (AMD EPYC).", "r²SCAN single point with a core hole, and its absorption at that density, in VASP, 2 runs (167 to 168 atoms): 1,942 to 2,955 s each on 16 vCPUs (AMD EPYC).", "r²SCAN single point with half a core hole, and its absorption at that density, in VASP, 2 runs (167 to 168 atoms): 1,918 to 2,874 s each on 16 vCPUs (AMD EPYC, Intel Xeon).", "LAK single point with a core hole, and its absorption at that density, in VASP, 2 runs (167 to 168 atoms): 1,605 to 2,416 s each on 16 vCPUs (AMD EPYC).", "LAK ground state, with core levels and field gradients, in VASP, 2 runs (167 to 168 atoms): 879 to 1,500 s each on 16 vCPUs (AMD EPYC, Intel Xeon)."]}